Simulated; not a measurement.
{"formula": "Mn3RuS6", "space_group": "R-3", "property": "electric field gradients and quadrupole couplings", "method": {"name": "r²SCAN", "program": "dft", "known_error": "In our tests on 74 crystals, none a known magnet or with a U, 83 quadrupole couplings lay typically 10% from the measured ones, but small ones can be far off, and in four salts with nearly degenerate d orbitals Fe's Mössbauer splittings were mostly 1.6 to 3 times too large."}, "notes": ["The gradients are for atoms at rest. Vzz is the tensor's principal value of largest size. A coupling is the size of eQVzz/h, for the isotope's tabulated quadrupole moment Q (Stone, IAEA, INDC(NDS)-0833, 2021). A site's number counts its element's sites in the structure's order.", "The gradients are those of the magnetic state, whose order, uneven filling of the orbitals or slight distortion can give a site a gradient or an asymmetry that the structure's symmetry forbids. Where it makes a site's atoms differ, the largest is given. An NQR line leaves out the hyperfine field of that order, which would split it.", "The remaining notes are on the crystal's structure and ground state.", "Without a U, r²SCAN can turn an insulating sulfide or selenide with moments into a metal, as r²SCAN did GaV₄S₈ in our tests, though most such metals had no gap in HSE06 either.", "r²SCAN can give a metal moments that are too large, or that the real one lacks, and can choose the wrong order."], "caution": "Some of these results are doubtful; see the notes after them.", "structure": {"cell": {"a": 6.043, "c": 16.329}, "sites": [["Mn", "3a", 0, 0, 0], ["Mn", "6c", 0, 0, 0.3248], ["Ru", "3b", 0, 0, 0.5], ["S", "18f", 0.0084, 0.3457, 0.2507]], "relaxed_in": "r²SCAN", "starting_structure": "a calculated one from the Alexandria database"}, "values": {"sites": {"Mn1": {"Vzz_1e21_V_per_m2": -0.49, "asymmetry": 0.0, "Vzz_axis": "along c", "isotope": "55Mn", "quadrupole_coupling_size_MHz": 3.92, "highest_NQR_line_MHz": 1.18}, "Mn2": {"Vzz_1e21_V_per_m2": -0.53, "asymmetry": 0.0, "Vzz_axis": "along c", "isotope": "55Mn", "quadrupole_coupling_size_MHz": 4.22, "highest_NQR_line_MHz": 1.27}, "Ru": {"Vzz_1e21_V_per_m2": -1.58, "asymmetry": 0.0, "isotope": "101Ru", "quadrupole_coupling_size_MHz": 17.5, "highest_NQR_line_MHz": 5.26}, "S": {"Vzz_1e21_V_per_m2": 3.83, "asymmetry": 0.12, "isotope": "33S", "quadrupole_coupling_size_MHz": 6.43, "highest_NQR_line_MHz": 3.22}}}, "ground_state": {"method": "r²SCAN", "program": "dft", "energy_above_hull_meV_per_atom": 126, "magnetic_order": "ferromagnetic"}, "notes_on_the_results": {"notes": ["By Löwdin's projections, Mn1's d orbitals hold 5.37 electrons, and dxy + dx²−y² − (dxz + dyz)/2 − dz² is 0.00, with z along the axis of Vzz; Mn2's d orbitals hold 5.39 electrons, and dxy + dx²−y² − (dxz + dyz)/2 − dz² is −0.04, with z along the axis of Vzz. These counts move charge from anions to cations, so they compare only between sites with like neighbours, and to about 0.03 electron. A positive imbalance makes Vzz more positive, but uneven p orbitals, which aren't counted, often outweigh it.", "At Ru and S, a coarser mesh of k-points may change the gradient by up to a quarter, or by 0.04 × 10²¹ V/m² where it is small.", "The remaining notes are on the crystal's structure and ground state.", "The Mn ions lie on a symmetry axis and, by a rough count from the net moment, may have their d level partly filled, and no run started from a Jahn–Teller distortion that alternates from ion to ion. So r²SCAN could have missed a gap that needs such a distortion, or an order of the orbitals or charges."]}, "run_times": {"this_property": ["r²SCAN single point with electric field gradients, 2 runs (10 atoms, spin-polarised): 51 s (11×11×11 k-mesh) and 89 s (2,646 k-points) on 16 vCPUs (AMD EPYC).", "r²SCAN single point (10 atoms, 8×8×8 k-mesh, spin-polarised): 36 s on 16 vCPUs (AMD EPYC).", "Together these used 47 vCPU-minutes."]}}